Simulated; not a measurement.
{"formula": "Sr5CaTe6", "space_group": "C2/m", "property": "Seebeck coefficient against doping and temperature", "of": {"carriers": "holes"}, "method": {"name": "Boltzmann equation at a constant relaxation time, on r²SCAN's bands with spin–orbit coupling and without rVV10", "program": "The DFT code and BoltzTraP2 26.3.1", "known_error": "In our only tests with gaps over 1 eV in r²SCAN, on three oxides and TiCoSb, whose gaps reach 2.2 eV, it fell short of all 14 measured coefficients, typically by a third."}, "notes": ["BoltzTraP2 interpolated the bands from 409 k-points that symmetry leaves distinct, and misses further points near the edges by about 2 meV.", "Each mass is that of one parabolic band with as many holes and the same conductivity or Seebeck coefficient.", "The values without an axis are for grains of all orientations side by side. In so low a symmetry the axes are the conductivity's principal ones, which are found anew at each doping and temperature.", "While one sign of carrier conducts, the coefficient depends on how the relaxation time changes with energy, and not on its length. The second set of values has scattering in proportion to the density of states, which in doped crystals missed measurements by more, nearly always falling short, and sometimes had the wrong sign.", "The highest power factor is sought among the dopings of 10¹⁷ to 10²¹ per cm³ that give the coefficient the carriers' own sign, and leave the Fermi level within 0.5 eV of the gap.", "Doping only moves the Fermi level in the static crystal's bands, which is crude at 10²¹ per cm³. Phonon drag and polarons are left out, and whether the crystal can be so doped or so heated isn't calculated.", "The remaining notes are on the crystal's structure and ground state.", "The gap in r²SCAN+rVV10 is typically 20 to 30% too narrow, by our tests.", "With spin–orbit coupling a gap in r²SCAN+rVV10 is usually too narrow, so it needn't be nearer the real one than the gap without."], "caution": "Some of these results are doubtful; see the notes after them.", "values": {"net_doping_per_cm3": [1e+18, 1e+19, 1e+20, 1e+21], "seebeck_coefficient_microvolt_per_K": {"300 K": [462, 268, 103, 29], "600 K": [555, 358, 175, 56], "900 K": [613, 415, 225, 80]}, "seebeck_coefficient_with_scattering_by_density_of_states_microvolt_per_K": {"300 K": [407, 216, 65, 8], "600 K": [498, 302, 122, 16], "900 K": [550, 353, 165, 26]}, "seebeck_coefficient_by_axis_microvolt_per_K": {"best conducting": {"300 K": [462, 267, 103, 30], "600 K": [555, 358, 175, 58], "900 K": [612, 415, 226, 82]}, "second": {"300 K": [462, 268, 103, 29], "600 K": [555, 358, 174, 56], "900 K": [613, 416, 225, 78]}, "third": {"300 K": [462, 268, 103, 28], "600 K": [556, 359, 175, 56], "900 K": [612, 415, 225, 81]}}, "conductivity_over_relaxation_time_1e18_per_ohm_m_s": {"300 K": [0.052, 0.52, 4.9, 35], "600 K": [0.048, 0.48, 4.6, 34], "900 K": [0.044, 0.44, 4.2, 33]}, "conductivity_over_relaxation_time_by_axis_1e18_per_ohm_m_s": {"best conducting": {"300 K": [0.052, 0.52, 4.9, 35], "600 K": [0.048, 0.48, 4.6, 35], "900 K": [0.044, 0.44, 4.2, 33]}, "second": {"300 K": [0.052, 0.52, 4.9, 35], "600 K": [0.048, 0.48, 4.6, 34], "900 K": [0.044, 0.44, 4.2, 32]}, "third": {"300 K": [0.052, 0.52, 4.9, 35], "600 K": [0.048, 0.48, 4.6, 34], "900 K": [0.044, 0.44, 4.2, 32]}}, "undoped_seebeck_coefficient_microvolt_per_K": {"900 K": -295}, "undoped_seebeck_coefficient_with_scattering_by_density_of_states_microvolt_per_K": {"900 K": -215}, "undoped_seebeck_coefficient_by_axis_microvolt_per_K": {"best conducting": {"900 K": -304}, "second": {"900 K": -297}, "third": {"900 K": -283}}, "undoped_conductivity_over_relaxation_time_1e18_per_ohm_m_s": {"900 K": 0.0001}, "undoped_conductivity_over_relaxation_time_by_axis_1e18_per_ohm_m_s": {"best conducting": {"900 K": 0.0001}, "second": {"900 K": 0.0001}, "third": {"900 K": 0.0001}}, "undoped_carriers_of_each_sign_per_cm3": {"900 K": 900000000000000.0}, "fermi_level_below_the_valence_band_top_eV": {"300 K": [-0.07, -0.01, 0.09, 0.37], "600 K": [-0.2, -0.08, 0.06, 0.36], "900 K": [-0.36, -0.18, 0.02, 0.34]}, "conductivity_mass_in_electron_masses": {"300 K": [0.54, 0.54, 0.58, 0.8], "600 K": [0.59, 0.59, 0.62, 0.82], "900 K": [0.64, 0.65, 0.67, 0.87]}, "seebeck_mass_in_electron_masses": {"300 K": [0.78, 0.78, 0.8, 0.97], "600 K": [0.81, 0.81, 0.83, 0.96], "900 K": [0.84, 0.84, 0.86, 0.93]}, "highest_power_factor_over_relaxation_time_1e10_W_per_m_K2_s": {"300 K": 5.3, "600 K": 14, "900 K": 25}, "doping_at_that_power_factor_per_cm3": {"300 K": 6e+19, "600 K": 2e+20, "900 K": 3e+20}, "seebeck_coefficient_at_that_power_factor_microvolt_per_K": {"300 K": 138, "600 K": 136, "900 K": 141}, "gap_of_these_bands_eV": 1.82}, "structure": {"cell": {"a": 8.102, "b": 14.033, "c": 8.101, "beta": 109.48}, "sites": [["Sr", "2a", 0, 0, 0], ["Sr", "4g", 0, 0.3318, 0], ["Sr", "4h", 0, 0.1662, 0.5], ["Ca", "2d", 0, 0.5, 0.5], ["Te", "4i", 0.2561, 0, 0.7462], ["Te", "8j", 0.2449, 0.3368, 0.7455]], "relaxed_in": "r²SCAN+rVV10", "starting_structure": "a calculated one from the Alexandria database"}, "ground_state": {"method": "r²SCAN+rVV10", "program": "dft", "energy_above_hull_meV_per_atom": 6, "magnetic_order": "none"}, "notes_on_the_results": {"notes": ["The bands have a gap of 1.82 eV, against a gap of 2.09 eV without spin–orbit coupling.", "Within 0.3 eV of their top, the valence bands have maxima at Γ (one valley, shared by 2 bands).", "The undoped values hang on the gap, and the coefficient above all on the assumption that electrons and holes have the same relaxation time. At 900 K they hold only for a perfect crystal, since a real one's defects can outnumber so few carriers. At 900 K the coefficient can be tens of μV/K off, since the sums count no state over 18 kT from the Fermi level. At 300 and 600 K the gap is too wide for the sums to give them."]}, "run_times": {"this_property": ["r²SCAN single point, 2 runs (12 atoms): 16 s (3×3×3 k-mesh) and 33 s (96 k-points) on 4 vCPUs (AMD EPYC).", "r²SCAN single point with band energies, 2 runs (12 atoms, 3×3×3 k-mesh): 16 s (bands at 72 k-points) and 17 s (bands at 75 k-points) on 16 vCPUs (AMD EPYC).", "r²SCAN+SOC single point with band energies, 4 runs (12 atoms, 3×3×3 k-mesh): from 31 s (bands at 33 k-points) to 88 s (bands at 159 k-points) on 16 vCPUs (AMD EPYC), summing to 4.3 min.", "BoltzTraP2, band interpolation and Boltzmann transport (12 atoms, 10 bands, 409 irreducible k-points): 4 s on 4 vCPUs (Intel Xeon).", "BoltzTraP2, band interpolation and search for valleys (12 atoms, 10 bands, 409 irreducible k-points): 2 s on 4 vCPUs (Intel Xeon).", "Together these used 82 vCPU-minutes."]}}